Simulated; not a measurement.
{"formula": "Ca2YSbO6", "space_group": "R-3", "property": "surface energy and band edges", "of": {"face": "(1 1 -2 0)", "termination": "O, with O at 0.29 Å and O at 0.71 Å beneath it as cut"}, "method": {"name": "r²SCAN on a slab, with HSE06 for the band edges that are marked so", "program": "dft", "known_error": "In our tests on ten faces, ionisation energies were on average 0.4 eV off in HSE06 and 0.8 in r²SCAN, and up to 1.1 and 1.7 too low (MgO), and seven faces' affinities 0.3 and 0.4 eV off on average, and up to 0.9 and 1.2; the surface energy is untested."}, "notes": ["The band edges are the crystal's own, and leave out the face's states in the gap.", "The cut breaks 8.6 Ca–O (2.33 to 2.59 Å), 4.3 Sb–O (1.99 Å) and 4.3 Y–O (2.24 Å) bonds per nm², besides 4.3 Ca–O (3.25 Å) contacts, for the two new faces together.", "The slab is bare and stoichiometric. A learned potential (PET-OMat) chose its cut and starting positions, from which r²SCAN relaxed it, with its middle held. A reconstruction may have been missed.", "The values leave out spin–orbit coupling.", "The remaining notes are on the crystal's structure and ground state.", "The gap in r²SCAN is typically 20 to 30% too narrow, by our tests."], "values": {"surface_energy_J_per_m2": 1.28, "ionisation_energy_eV": 6.32, "electron_affinity_eV": 1.53, "ionisation_energy_hse06_eV": 7.06, "electron_affinity_hse06_eV": 1.27, "gap_at_face_eV": 3.09, "filled_surface_states_above_valence_top_eV": 0.46, "empty_surface_states_below_conduction_bottom_eV": 1.24, "tensile_surface_stress_averaged_over_directions_N_per_m": 1.5, "outer_atoms_move_out_from_slab_middle_A": {"O": -0.45}}, "structure": {"cell": {"a": 5.765, "c": 13.951}, "sites": [["Ca", "6c", 0, 0, 0.2703], ["Y", "3a", 0, 0, 0], ["Sb", "3b", 0, 0, 0.5], ["O", "18f", 0.0331, 0.416, 0.2506]], "relaxed_in": "r²SCAN", "starting_structure": "a calculated one, made by putting other elements into a structure from the Materials Project or the Crystallography Open Database and relaxing it with the learned potential PET-OMat", "slab": {"atoms": 60, "thickness_A": 17.3, "surface_cell": {"a": 5.72, "b": 8.12, "gamma": 90.7}}}, "ground_state": {"method": "r²SCAN", "program": "dft", "energy_above_hull_meV_per_atom": 26, "magnetic_order": "none"}, "notes_on_the_results": {"notes": ["The remaining notes are on the crystal's structure and ground state.", "The crystal lies 26 meV per atom above another structure of this formula, one from our own calculations in space group P2_1/c."]}, "run_times": {"this_property": ["The learned potential PET-OMat, first guess at the structure, which DFT may not use (10 atoms): 7 s on 4 vCPUs (AMD EPYC).", "The learned potential PET-OMat, screening and relaxations of candidate slabs, 3 runs (at most 128 atoms): from 93 s (1 face) to 10 min (14 faces) on 16 vCPUs (Intel Xeon), summing to 14 min.", "r²SCAN relaxation in a fixed cell, 2 runs (cell with vacuum): 3 s (40 atoms, 6 k-points, 5 steps) and 4 s (30 atoms, 9 k-points, 6 steps) on one H100 GPU.", "r²SCAN single point (40 atoms, 12 k-points, cell with vacuum): 16 s on 16 vCPUs (AMD EPYC).", "r²SCAN single point, 3 runs: from 7 s (10 atoms, 96 k-points) to 28 s (30 atoms, 16 k-points, cell with vacuum) on 4 vCPUs (AMD EPYC), summing to 44 s.", "r²SCAN relaxation in a fixed cell, 4 runs (cell with vacuum): from 48 s (50 atoms, 9 k-points, 6 steps) to 2.6 min (100 atoms, 6 k-points, 14 steps) on 16 vCPUs (Intel Xeon), summing to 5.8 min.", "r²SCAN single point, 10 runs: from 16 s (40 atoms, 6 k-points, cell with vacuum) to 4.7 min (50 atoms, 100 k-points, cell with vacuum) on 16 vCPUs (Intel Xeon), summing to 11 min.", "r²SCAN single point, 2 runs: 12 s (10 atoms, 96 k-points) and 47 s (30 atoms, 9 k-points, cell with vacuum) on 4 vCPUs (Intel Xeon).", "r²SCAN single point with band energies, 3 runs (cell with vacuum): from 1.7 min (60 atoms, 12 k-points, bands at 29 k-points) to 3.6 min (100 atoms, 12 k-points, bands at 22 k-points) on 16 vCPUs (Intel Xeon), summing to 8.2 min.", "r²SCAN single point with band energies, 2 runs (10 atoms, bands at 1 k-point): 7 s (50 k-points) and 7 s (4×4×4 k-mesh) on 4 vCPUs (Intel Xeon).", "HSE06 single point with band energies (10 atoms, 50 k-points, bands at 3 k-points): 9 s on 16 vCPUs (AMD EPYC).", "HSE06 single point, 2 runs (cell with vacuum): 68 s (30 atoms, 9 k-points) and 77 s (40 atoms, 6 k-points) on 16 vCPUs (Intel Xeon).", "Together these used 11 vCPU-hours and 7 s of an H100.", "These runs were for 4 cuts of its faces together."]}}